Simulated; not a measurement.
{"formula": "CaAg2O4", "space_group": "I4_1/a", "property": "point defect", "of": {"defect": "interstitial Ca"}, "method": {"name": "r²SCAN supercell at one k-point, searched from several starting structures in PBEsol, relaxed in VASP, given its energies by single points in our DFT code, corrected for its size, and set against HSE06's band edges", "program": "VASP 6.6.1 for the supercells' structures, with our DFT code for their energies, our DFT code for the band edges and the permittivity, and pydefect 0.10.1 for the correction", "known_error": "This sort of defect wasn't checked systematically, but donors' levels deeper than 0.1 eV were 0.4 eV from measured ones on average, and anion vacancies' 0.6 eV; formation energies were 0.5 eV off for Schottky and Frenkel pairs, nearly all in halides, and a like calculation of neutral oxygen vacancies was 0.8 eV off. All those tests but the oxygen vacancies' had VASP's energies for the supercells, and not our DFT code's. The cells weren't relaxed again in our DFT code, which would usually change the energies only slightly. A capture's relaxation and emission peak are more sensitive to that."}, "notes": ["Charges from +2 to 0 were calculated, in a supercell of 70 atoms whose images lie 10.1 Å apart. There, at one mean-value k-point, away from Γ, VASP relaxed eight defect structures with PBEsol, and then, with r²SCAN, the best at each charge that the defect held. A relaxation stops, often at its first step in the second functional, once it is predicted to gain under 4 meV more in the first or 8 meV in the second, and that gain is counted. One that runs out of steps may have up to 50 meV left. The size correction (after Kumagai and Oba) uses a static permittivity of 10.5 to 13.5 by axis.", "Only its likeliest places were calculated, so a lower one may have been missed. Only the nearest neighbours are listed, so longer bonds may be left out. HSE06 often makes so wide a gap too narrow, by a few tenths of an eV or, in the widest, by over 2 eV, so levels may lie further from one edge or both than is given, and one just inside the true gap may be missed. The edges' error also passes into the formation energies of charged states, and of those with a shallow or localised carrier.", "The remaining notes are on the crystal's structure and ground state.", "In our tests on oxides and fluorides of Cu or Ag that is beyond divalent, the gap in r²SCAN was typically 45 to 65% narrower than HSE06's, which may itself be too wide."], "caution": "Some of these results are doubtful; see the notes after them.", "structure": {"origin_choice": 2, "cell": {"a": 5.939, "c": 10.056}, "sites": [["Ag", "8c", 0, 0, 0], ["Ca", "4b", 0, 0.25, 0.625], ["O", "16f", 0.1488, 0.0456, 0.8233]], "relaxed_in": "r²SCAN", "starting_structure": "a calculated one from the Materials Project"}, "values": {"host_band_gap_eV": 2.48, "stable_charges": [2, 1, 0], "further_charges_may_be_stable": true, "transition_levels": [{"charges": "+2/+1", "above_valence_band_eV": 1.32, "below_conduction_band_eV": 1.16}, {"charges": "+1/0", "above_valence_band_eV": 1.77, "below_conduction_band_eV": 0.71}], "formation_energy_with_fermi_level_at_valence_band_top_eV": {"+2": 1.09, "+1": 2.41, "0": 4.19}, "formation_energy_with_fermi_level_in_mid_gap_eV": 3.57, "growth_for_these_energies": {"chemical_potentials_from_elements_at_0_K_eV": {"Ca": -6.1}, "in_equilibrium_with": ["solid CaAgO₂ (structure by analogy)", "solid Ag₃O from the Materials Project"]}, "unpaired_electrons": {"+2": 0, "+1": 1, "0": 0}, "capture_of_a_carrier": {"charge_before": 1, "captures": "hole", "zero_phonon_line_eV": 1.32, "relaxation_energy_eV": 0.49, "mean_phonon_energy_meV": null, "huang_rhys_factor": null, "classical_barrier_to_nonradiative_capture_eV": null, "emission_peak_if_radiative_eV": 0.83, "emission_width_at_300_K_eV": 0.39}}, "ground_state": {"method": "r²SCAN", "program": "our DFT code", "energy_above_hull_meV_per_atom": 0, "magnetic_order": "none"}, "notes_on_the_results": {"notes": ["Aligned by the mean electrostatic potential, HSE06's valence-band top lies 0.92 eV below r²SCAN's, and its conduction-band bottom 0.26 eV above r²SCAN's, whose gap is 1.30 eV with the supercell's settings. Unless it is said below, a deep level stays put while those edges move, so its depth changes by that edge's shift.", "The formation energies and levels are from single points in our DFT code with r²SCAN, at the same k-point, on the structures that VASP relaxed: the perfect cell's and the defect's at charges of +2, +1 and 0. The elements' energies are our DFT code's too, as the chemical potentials are. The structures, the spins, the orbitals that decide which states count and the relaxation that follows a capture are VASP's. So are r²SCAN's own gap and band edges above.", "At a charge of +2, it has 5 O at 2.11 to 2.44 Å, and one Ca atom has moved 0.8 Å away from it. At a charge of +1, with one unpaired electron and 65% of the atoms' spin on one Ag and two O, it has 6 O at 2.15 to 2.46 Å, and one Ag atom has moved 1.8 Å away from it. At a charge of 0, it has 6 O at 2.16 to 2.43 Å, and one Ag atom has moved 1.9 Å away from it.", "By these energies the crystal can't form from O₂ at 1000 K and 1 bar (−1.10 eV for O), so the growth that needs the least of that gas is taken, whether or not it is the best. From its element at 0 K, whatever else that would form, it costs 6.10 eV less.", "At a charge of +1 the defect can capture a hole from the valence-band top, which frees 1.32 eV. The atoms then move, and give 0.49 eV to phonons, so the emission peaks at 0.83 eV. By the forces that set off that motion, the phonons' mean energy is 24 meV, and so the Huang–Rhys factor is 21. That makes the band 0.25 eV wide at half its height in the cold, and 0.39 eV at 300 K. The two states' parabolas cross 0.35 eV up, which is the classical barrier to capture without light. Any error in HSE06's gap passes into these energies. The atoms' path between the two charges isn't known, so the phonons' energy, the Huang–Rhys factor and the barrier can't be trusted. In our tests in GaN, this method's emission peaks were 0.15 to 0.9 eV too low.", "No run was made at a negative charge, since the search stops where PBEsol shows no level of the defect's own for more electrons, so such a state isn't ruled out.", "The remaining notes are on the crystal's structure and ground state.", "Learned potentials relaxed some other structures of this formula and put them higher, and DFT didn't calculate them, so one may still be lower."]}, "run_times": {"this_property": ["Our DFT code, r²SCAN single point (14 atoms, 4×4×4 k-mesh): 6 s on 4 vCPUs (Intel Xeon Platinum 8488C).", "Our DFT code, HSE06 single point with band energies (14 atoms, 5×5×5 k-mesh, bands at 2 k-points): 89 s on 16 vCPUs (Intel Xeon).", "Our DFT code, r²SCAN single point with band energies (14 atoms, 5×5×5 k-mesh, bands at 4 k-points): 15 s on 4 vCPUs (Intel Xeon).", "Our DFT code, r²SCAN DFPT Γ-point phonons, permittivity and Born charges with their ground state (14 atoms, 128 k-points, further k-points of its own for the field's response): 41 s on 16 vCPUs (AMD EPYC).", "pydefect, finite-size charge corrections, 10 runs: 2 to 3 s each on 4 vCPUs, summing to 25 s.", "Our DFT code, r²SCAN single point, 4 runs (1 k-point): from 16 s (71 atoms, charged cell) to 38 s (71 atoms, spin-polarised, charged cell) on 4 vCPUs (Intel Xeon), summing to 92 s.", "Its runs, timed or not, include those on the perfect crystal, and any on an element, but not those behind its hull of competing phases."]}}